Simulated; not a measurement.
{"formula": "RbNbS3", "space_group": "Cmc2_1", "property": "orbital make-up of the electronic states", "method": {"name": "r²SCAN+rVV10, with Löwdin's projections of the states", "program": "our DFT code", "known_error": "In our tests on 61 crystals, our DFT code and VASP agreed within 0.05 eV on a centre and 1 point on a share nine times in ten, but another choice of orbitals often changes a share by 10 to 60% of itself, and typically moves a centre by 0.1 eV, or by 0.3 for an early metal's d and 0.7 for a metal's p."}, "notes": ["Our DFT code projects the states on free atoms' orbitals, made orthogonal by Löwdin's method, and our own script averages over energy, so counts and shares are approximate.", "A shell's centre is the mean energy of the middle 80% of its filled states, over all its element's atoms, and its marks are the means around their 10% and 90% points. Its count includes its share of the bonds, so a formally empty shell has one too.", "Energies are from the valence-band top, and states are counted down to −17 eV. A shell may have gaps between its marks, so its centre is a mean and needn't be a level. Weight in a distant band can pull a mark far out, and the centre too.", "The shares of the highest filled and the lowest empty state are means over any states that are degenerate with them. Those within 0.3 eV can differ, since a flatter band nearby can outweigh that state.", "The rest of the states lies in shells that aren't named, such as most elements' outer s, or in no orbital, as between the atoms. Most metals' empty p shells aren't projected on, so their neighbours' counts and shares take in part of that weight.", "These states are calculated without spin–orbit coupling, which would split Rb 4p."], "caution": "The crystal's structure or ground state is in some doubt; see the notes after the results.", "values": {"filled_shells": {"Rb 4p": {"electrons_per_atom": 6.0, "centre_eV": -10.13, "lower_mark_eV": -10.2, "upper_mark_eV": -10.1}, "Nb 4d": {"electrons_per_atom": 3.8, "centre_eV": null, "lower_mark_eV": null, "upper_mark_eV": -1.7}, "S 3p": {"electrons_per_atom": 4.6, "centre_eV": -2.17, "lower_mark_eV": -3.7, "upper_mark_eV": -0.6}}, "shares_within_0.3_eV_of_the_valence_band_top_percent": {"S 3p": 98, "Nb 4d": 1, "the rest": 2}, "shares_within_0.3_eV_of_the_conduction_band_bottom_percent": {"Nb 4d": 53, "S 3p": 40, "the rest": 7}, "shares_of_the_highest_filled_state_percent": {"S 3p": 99, "the rest": 1}, "shares_of_the_lowest_empty_state_percent": {"Nb 4d": 50, "S 3p": 44, "the rest": 6}}, "structure": {"cell": {"a": 7.028, "b": 12.464, "c": 6.082}, "sites": [["Rb", "4a", 0, 0.1735, 0], ["Nb", "4a", 0, 0.4634, 0.3111], ["S", "4a", 0, 0.31, 0.4945], ["S", "8b", 0.2355, 0.439, 0.0109]], "relaxed_in": "r²SCAN+rVV10", "starting_structure": "a calculated one from the Open Quantum Materials Database"}, "ground_state": {"method": "r²SCAN+rVV10", "program": "our DFT code", "energy_above_hull_meV_per_atom": 15, "magnetic_order": "none"}, "notes_on_the_results": {"notes": ["Part of Nb 4d lies far down, among the s bands, which pull its lower mark down to −9.2 eV, and can pull its centre too, which comes out at −3.39 eV, so neither is given as a value.", "The highest energy at which Rb 4p holds most of the states is −10.03 eV, and the next band begins 5.50 eV above that.", "The remaining notes are on the crystal's structure and ground state.", "The crystal's relaxation moved far from the starting structure.", "At its size, the gap in r²SCAN+rVV10 is typically 20 to 40% too narrow, by our tests, and can be under half the real one."]}, "run_times": {"this_property": ["Our DFT code, r²SCAN+rVV10 single point with density of states (10 atoms, 5×5×5 k-mesh, 9×9×9 k-mesh for the density of states): 40 s on 16 vCPUs (Intel Xeon)."]}}